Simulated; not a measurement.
{"formula": "Cs2Cu2USe4", "space_group": "C2/m", "property": "effective masses", "method": {"name": "r²SCAN+rVV10 without spin–orbit coupling or phonons, as the bare bands' conductivity masses, averaged over each edge's carriers at 300 K", "program": "Our DFT code and BoltzTraP2 26.3.1"}, "notes": ["A carrier's mass is the harmonic mean over directions.", "The distance to the next band is the least at one k-point, among the states within 0.1 eV of the edge.", "The moments are held in their order, which a real crystal may have lost at 300 K. Another order, even of nearly the same energy, can halve or double a heavy mass.", "Values are capped at 50 mₑ. A heavier mass is only rough, and the interpolation's noise can make it far too light.", "In reality an actinide's 5f bands are much changed by spin–orbit coupling and by correlation, which are left out, so the figures for any edge that is made of them are only a rough guide.", "The remaining notes are on the crystal's structure and ground state.", "A partly filled 5f shell has several states in r²SCAN, and a calculation can end in one that is up to 0.1 eV per atom above the lowest, with another gap and another ranking of the magnetic orders.", "The ground state's moments on uranium are the spins alone, without the orbital moments that spin–orbit coupling brings. The real moments on uranium, and their order, may be quite different, or they may vanish.", "r²SCAN puts the filled 5f levels of uranium too high and the empty ones too low, so the real gap may be much wider than r²SCAN's.", "r²SCAN+rVV10 can choose the wrong magnetic order, or give one to a crystal that really has none."], "caution": "Some of these results are doubtful; see the notes after them.", "structure": {"cell": {"a": 15.009, "b": 4.15, "c": 8.351, "beta": 108.12}, "sites": [["Cs", "4i", 0.1394, 0, 0.5602], ["Cu", "4i", 0.3216, 0, 0.0168], ["U", "2a", 0, 0, 0], ["Se", "4i", 0.1957, 0, 0.1551], ["Se", "4i", 0.4781, 0, 0.2234]], "relaxed_in": "r²SCAN+rVV10", "starting_structure": "a calculated one, made by putting other elements into a structure from the Materials Project or the Crystallography Open Database and relaxing it with the learned potential PET-OMat"}, "values": {"electron_mass_mₑ": 9.8, "electron_masses_by_direction_mₑ": {"along b": 3.9, "at 6° from the normal to the bc plane": 26, "at 6° from c": "over 50"}, "electron_density_of_states_mass_mₑ": 7.4, "effective_density_of_conduction_states_at_300_K_per_cm3": 5.1e+20, "distance_to_the_next_conduction_band_of_its_spin_eV": 0.23, "hole_mass_mₑ": 1.8, "hole_masses_by_direction_mₑ": {"along b": 0.61, "at 26° from [101]": "over 50", "at 7° from [10−1]": "over 50"}, "hole_density_of_states_mass_mₑ": 4.3, "effective_density_of_valence_states_at_300_K_per_cm3": 2.2e+20, "distance_to_the_next_valence_band_of_its_spin_eV": 0.31}, "ground_state": {"method": "r²SCAN+rVV10", "program": "our DFT code", "energy_above_hull_meV_per_atom": 0, "magnetic_order": "antiferromagnetic"}, "repeats": [{"of": "a calculation of effective masses", "report": ["Carrier masses, on the structure that our DFT code relaxed, by BoltzTraP2 on VASP's bands in r²SCAN+rVV10 without spin–orbit coupling, whose gap is 0.52 eV. They are averaged over the carriers in all of a band edge's valleys at 300 K, with one relaxation time.", "Electrons: 4.00 mₑ along b, 24.9 at 8° from the normal to the bc plane and 110 at 8° from c, with a harmonic mean of 10.0. Their density-of-states mass, with all bands and valleys, is 7.50 mₑ. At the edge's own wavevector, the next band of its spin lies 0.28 eV higher. Among the states within 0.1 eV of the edge, that vertical distance falls to about 0.22 eV.", "Holes: 0.53 mₑ along b, 94 at 26° from [101] and 490 at 7° from [10−1], with a harmonic mean of 1.58. Their density-of-states mass, with all bands and valleys, is 4.04 mₑ. At the edge's own wavevector, the next band of its spin lies 0.39 eV lower. Among the states within 0.1 eV of the edge, that vertical distance falls to about 0.35 eV.", "A mass over 50 mₑ is only rough, and the interpolation's noise can make it far too light.", "The magnetic cell is twice as large as the crystal's primitive cell. That folds the bands, so the next band can be the same one, brought from another wavevector.", "Each run chooses its own uniform k-mesh, which here has 120 points, so part of any difference from another run may be the mesh's.", "In reality an actinide's 5f bands are much changed by spin–orbit coupling and by correlation, which are left out, so the figures for any edge that is made of them are only a rough guide."], "run_times": {"this_calculation": ["BoltzTraP2, band interpolation and Boltzmann transport (18 atoms, 16 bands, 401 irreducible k-points): 8 s on 4 vCPUs (AMD EPYC)."]}}], "notes_on_the_results": {"notes": ["Electrons: 3.85 mₑ along b, 26.0 at 6° from the normal to the bc plane and 110 at 6° from c, with a harmonic mean of 9.76. Their density-of-states mass, with all bands and valleys, is 7.44 mₑ. At the edge's own wavevector, the next band of its spin lies 0.30 eV higher. Among the states within 0.1 eV of the edge, that vertical distance falls to about 0.23 eV.", "Holes: 0.61 mₑ along b, 120 at 26° from [101] and 500 at 7° from [10−1], with a harmonic mean of 1.81. Their density-of-states mass, with all bands and valleys, is 4.30 mₑ. At the edge's own wavevector, the next band of its spin lies 0.35 eV lower. Among the states within 0.1 eV of the edge, that vertical distance falls to about 0.31 eV.", "HSE06 puts a band edge in another valley, so the masses may differ from these.", "The gap of these bands, 0.53 eV, is well under HSE06's, 1.81, so their edges may be other states than the real ones, or have other shapes.", "The magnetic cell is twice as large as the crystal's primitive cell. That folds the bands, so the next band can be the same one, brought from another wavevector."], "on_the_method": {"known_error": "We have no test on magnets or on bands as narrow as its electrons', whose masses depend strongly on the functional, and whose real carriers often hop as small polarons."}}, "run_times": {"this_property": ["Our DFT code, r²SCAN+rVV10 single point with band energies, 6 runs (18 atoms, 80 k-points, spin-polarised): from 21 s (bands at 36 k-points) to 2.6 min (bands at 320 k-points) on 16 vCPUs, summing to 8.4 min.", "BoltzTraP2, band interpolation and Boltzmann transport (18 atoms, 14 bands, 409 irreducible k-points): 8 s on 4 vCPUs (AMD EPYC).", "Together these used 2.2 vCPU-hours."]}}